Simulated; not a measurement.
{"formula": "GdCo3O6", "space_group": "C2/m", "property": "relaxed structure and formation energy", "method": {"name": "r²SCAN+U (U = 2.3 eV on Co)", "program": "dft", "known_error": "On oxides and halides with a U in our tests, it missed measured formation enthalpies by 0.03 eV per atom and volumes by 1% on average. Its competing phases and elements may have used any of our builds. Put on one zero, their energies agreed within 0.13 meV per atom in nine of ten, but about one magnetic run in fifty ended in another state."}, "notes": ["A learned potential took the relaxation's first steps, and DFT finished it. No distortion of lower symmetry was looked for, except any that an order of spins or orbitals brings, so the crystal may be unstable against one.", "The hull is built from a list of measured and predicted phases of these elements, in the same method. Most of those were relaxed by a learned potential and then loosely by DFT, which in a few left the potential's cell as it was.", "The energies of the metals with a U, and of O₂, F₂ and Cl₂, each have a shift that is fitted to measured formation enthalpies.", "A label such as Co1 counts that element's sites, in the structure's order.", "The formation energy is relative to ferromagnetic hcp Gd, Co's fitted energy and O₂'s fitted energy.", "Our list of phases has no other structure of this formula, so none was compared.", "In our tests on oxides, the gap in r²SCAN with a U missed measured ones by 0.5 eV on average, and was about as often too wide as too narrow.", "r²SCAN+U can choose the wrong magnetic order, or give one to a crystal that really has none."], "caution": "Some of these results are doubtful; see the notes after them.", "values": {"formation_energy_eV_per_atom": -1.863, "energy_above_hull_meV_per_atom": 20, "band_gap_eV": 2.77, "gap_is_direct": false, "least_direct_gap_eV": 2.86, "density_g_per_cm3": 6.5, "volume_Å3_per_atom": 10.99, "magnetic_order": "ferromagnetic", "kind_of_order_is_decided_in_this_method": false, "net_moment_μB_per_formula_unit": 7.0, "dimensions_of_bonding": 3, "is_polar": false, "nearest_neighbours_Å": {"Co–O": 1.91, "Gd–O": 2.31}, "neighbours": {"Gd": "6 O (4 at 2.31 and 2 at 2.32 Å)", "Co1": "6 O (4 at 1.91 and 2 at 1.92 Å) [CoO₆ octahedron, angles 85 to 95°]", "Co2": "6 O (4 at 1.91 and 2 at 1.92 Å) [CoO₆ octahedron, angles 84 to 95°]", "O1": "3 Co at 1.92 Å and 1 Gd at 2.32 Å", "O2": "3 Co at 1.91 Å and 1 Gd at 2.31 Å"}, "shortest_distances_of_other_pairs_Å": {"Co–Co": 2.8, "Gd–Co": 3.12}, "lowest_mixture_of_other_formulas": [{"formula": "Co3O4", "space_group": "Fd-3m", "share_of_atoms": 0.7, "formation_energy_eV_per_atom": -1.309, "structure_is_from": "the Materials Project"}, {"formula": "GdO2", "space_group": "C2/m", "share_of_atoms": 0.3, "formation_energy_eV_per_atom": -3.223, "structure_is_by_analogy": true}], "energy_above_that_mixture_meV_per_atom": 20}, "structure": {"cell": {"a": 4.884, "b": 8.454, "c": 5.566, "beta": 106.91}, "sites": [["Gd", "2a", 0, 0, 0], ["Co", "2d", 0, 0.5, 0.5], ["Co", "4h", 0, 0.1683, 0.5], ["O", "4i", 0.227, 0, 0.6879], ["O", "8j", 0.2306, 0.3343, 0.6897]], "relaxed_in": "r²SCAN+U (U = 2.3 eV on Co)", "before_relaxation": {"source": "a guess, made by putting other elements into another crystal's structure, and relaxing or resizing it with learned potentials", "space_group": "C2/m", "cell": {"a": 4.873, "b": 8.441, "c": 5.567, "beta": 107.06}, "sites": [["Gd", "2a", 0, 0, 0], ["Co", "2d", 0, 0.5, 0.5], ["Co", "4h", 0, 0.1682, 0.5], ["O", "4i", 0.2272, 0, 0.6879], ["O", "8j", 0.2313, 0.3343, 0.6899]]}}, "notes_on_the_results": {"notes": ["Another state ties with parallel spins, which are shown by convention.", "The lowest orders that were compared lie within 1 meV per magnetic atom of each other, so in this method the crystal would order only below about 10 K, if at all, unless other pairs of spins couple more strongly.", "Through its 6 O, Gd shares edges with 6 Co, and corners with 6 Co. Through its 6 O, each Co shares edges with 2 Gd and 6 Co, and corners with 2 Gd.", "The relaxed crystal is itself among the listed phases, one built by analogy with a form of NaCo₃O₆.", "The magnetic order is undecided, since the lowest states are too close to rank with confidence.", "Occupations of the d shells' natural orbitals, out of 1 for each spin, with U = 2.3 eV on Co: Co1, 0.99 × 3, 0.35, 0.32 in both spins; Co2, 0.99 × 3, 0.34, 0.33 in both spins.", "The band gap is indirect, from a point near k = (0.14, 0.49, 0.41) to a point near k = (0.49, 0, −0.46). Both edges of the gap belong to the majority spin. The least direct gap within one spin lies at a point near k = (0.21, 0.62, 0.27). Here k is in the reciprocal axes of the conventional cell."]}, "run_times": {"relaxation_and_ground_state": ["The learned potential PET-OMat, first guess at the structure, which DFT may not use (10 atoms): 8 s on 4 vCPUs (Intel Xeon).", "r²SCAN+U single point, 15 runs (spin-polarised): from 7 s (10 atoms, 4×4×4 k-mesh, light settings) to 58 s (10 atoms, 180 k-points, light settings) on 4 vCPUs (Intel Xeon), summing to 6.5 min.", "r²SCAN+U single point, 4 runs (spin-polarised): from 9 s (10 atoms, 384 k-points) to 21 s (10 atoms, 360 k-points) on 16 vCPUs, summing to 60 s.", "r²SCAN+U search for the lowest filling of the orbitals, 2 runs (10 atoms, 3×3×3 k-mesh, spin-polarised, light settings): 3.8 to 7.3 min each on 4 vCPUs (Intel Xeon).", "r²SCAN+U relaxation (10 atoms, 100 k-points, spin-polarised, 5 steps): 20 s on 16 vCPUs (Intel Xeon).", "r²SCAN+U single point with band energies, 3 runs (10 atoms, 384 k-points, spin-polarised): from 6 s (bands at 30 k-points) to 19 s (bands at 163 k-points) on 16 vCPUs, summing to 32 s.", "Together these used 1.7 vCPU-hours."]}}